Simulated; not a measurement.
{"formula": "Ce2PuS6", "space_group": "Immm", "property": "magnetic ordering temperature, exchange couplings and magnons", "method": {"name": "r²SCAN fit to collinear orders' energies, with a classical Monte Carlo", "program": "The DFT code and UppASD 6.0.2", "known_error": "Our tests had too few crystals with such spins to give its error."}, "notes": ["The couplings are from the energies of collinear orders, with the relaxed crystal held. 16 runs were made, in cells of up to 36 atoms. The k-meshes have 30 to 60 points.", "The Curie–Weiss temperature is much rougher than an ordering temperature, and can have the wrong sign where couplings compete.", "With the same couplings, quantum spins S would have mean-field and Curie–Weiss temperatures (S + 1)/S times as large as these classical ones.", "The remaining notes are on the crystal's structure and ground state.", "r²SCAN leaves the 4f electron of trivalent Ce at the Fermi level, which can make an insulator a metal. A partly filled 4f shell has several states in r²SCAN, and a calculation can end in one that is up to 0.1 eV per atom above the lowest.", "A partly filled 5f shell has several states in r²SCAN, and a calculation can end in one that is up to 0.1 eV per atom above the lowest, with another gap and another ranking of the magnetic orders.", "r²SCAN puts the filled 5f levels of plutonium too high and the empty ones too low, so the real gap may be much wider than r²SCAN's.", "With spin–orbit coupling a gap in r²SCAN is usually too narrow, so it needn't be nearer the real one than the gap without.", "r²SCAN can choose the wrong magnetic order, or give one to a crystal that really has none."], "caution": "Some of these results are doubtful; see the notes after them.", "structure": {"cell": {"a": 4.631, "b": 6.582, "c": 13.717}, "sites": [["Ce", "4i", 0, 0, 0.3334], ["Pu", "2a", 0, 0, 0], ["S", "4h", 0, 0.2555, 0.5], ["S", "8l", 0, 0.2511, 0.1646]], "relaxed_in": "r²SCAN", "starting_structure": "a calculated one from the Alexandria database"}, "values": {"neel_temperature_K": null}, "ground_state": {"method": "r²SCAN", "program": "dft", "energy_above_hull_meV_per_atom": 41, "magnetic_order": "antiferromagnetic"}, "notes_on_the_results": {"notes": ["Because of the f moments of Pu, none of the figures below is given as a value.", "They are fitted to E = −Σ J e·e over pairs of unit vectors, so a positive J favours parallel spins. There are 5 couplings, out to 9.3 Å, which take in those of longer bonds. Of the couplings, 3 are too small to tell from none, and taken as none. The fit misses the energies by 0.10 meV per spin, where those energies span 13 meV per spin. The spins are Pu 4.0 μB, by the orders' net moments. Spin–orbit coupling is left out, and the functional describes the f moments of Pu badly, so what follows may be far from the truth.", "The chief couplings in meV, each with the first atom's number of such neighbours and how their spins lie: Pu–Pu +5.69 (2 at 4.63 Å, parallel), −0.77 (2 at 6.58 Å, opposed).", "All of one atom's couplings add up to: Pu +12.9 meV. In such a sum each counts as positive where it favours this order. In the model, parallel spins lie 1.5 meV per spin above this order, with the structure held.", "In the model this order is stable against every small turn, so no spiral, canting or other order lies lower.", "In a classical Monte Carlo (UppASD) it orders at 15 K, against 50 K in mean field. In one direction its order has next to no stiffness, since its layers or chains are hardly coupled or since couplings cancel, and a lone layer or chain of such spins never quite orders. So the Monte Carlo's figure is only an estimate: the temperature at which the order spreads across the finite sample that was simulated, or across one of its layers. Whether and where the real crystal orders would depend on its anisotropy and on quantum fluctuations, which are left out. The Curie–Weiss temperature is +38 K for these classical spins.", "Magnons, by UppASD's linear spin-wave theory without anisotropy: their band is 12 meV wide, and long waves travel at 1.5 km/s in the fastest direction. The long waves' speed in the slowest direction couldn't be settled.", "The remaining notes are on the crystal's structure and ground state.", "The ground state's moments on plutonium are the spins alone, without the orbital moments that spin–orbit coupling brings. The real moments on plutonium, and their order, may be quite different, or they may vanish.", "Its Ce comes out tetravalent, with no moment, which is doubtful in a compound without N, O, F or Cl: in our tests Ce was trivalent in all 30 such compounds that had a gap and a measured structure, though most of their formulas ask for that. So the real crystal, if it exists, may have moments on Ce, and then a narrower gap or none, whatever the method's usual error."]}, "run_times": {"this_property": ["r²SCAN single point, 16 runs (spin-polarised): from 38 s (18 atoms, 50 k-points) to 5.8 min (36 atoms, 30 k-points) on 16 vCPUs, summing to 40 min.", "UppASD, classical Heisenberg Monte Carlo temperature scan with the model's ground state and spin waves (2 spins and 4 couplings per cell, supercells of some thousands of spins): 26 s on 16 vCPUs (Intel Xeon).", "Together these used 11 vCPU-hours."]}}